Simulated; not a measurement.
{"formula": "Ni8Pt6Zn", "space_group": "P-1", "property": "relaxed structure and formation energy", "method": {"name": "r²SCAN", "program": "dft", "known_error": "On magnetic metals in our tests, it missed measured formation enthalpies by 0.08 eV per atom and volumes by 2% on average. Its competing phases and elements may have used any of our builds. Put on one zero, their energies agreed within 0.13 meV per atom in nine of ten, but about one magnetic run in fifty ended in another state."}, "notes": ["A learned potential took the relaxation's first steps, and DFT finished it. No distortion of lower symmetry was looked for, except any that an order of spins or orbitals brings, so the crystal may be unstable against one.", "The values with spin–orbit coupling rest on a further run, with no atom moved and the spins started along c. All the others leave it out.", "The hull is built from a list of measured and predicted phases of these elements, in the same method. Most of those were relaxed by a learned potential and then loosely by DFT, which in a few left the potential's cell as it was.", "In our tests the cohesive energies of 22 transition metals missed by 0.4 eV per atom on average, and a compound carries its elements' errors in proportion.", "The states at the Fermi level are averaged over about 0.1 eV.", "A label such as Ni1 counts that element's sites, in the structure's order.", "The formation energy is relative to ferromagnetic fcc Ni, fcc Pt and hcp Zn.", "Our list of phases has no other structure of this formula, so none was compared.", "r²SCAN can give a metal moments that are too large, or that the real one lacks, and can choose the wrong order."], "structure": {"cell": {"a": 4.577, "b": 6.915, "c": 6.937, "alpha": 95.32, "beta": 108.52, "gamma": 108.99}, "sites": [["Ni", "2i", 0.0605, 0.4677, 0.3315], ["Ni", "2i", 0.27, 0.8625, 0.3332], ["Ni", "2i", 0.3296, 0.3325, 0.6665], ["Ni", "2i", 0.3952, 0.8002, -0.0008], ["Pt", "2i", 0.1437, 0.9418, 0.6724], ["Pt", "2i", 0.1946, 0.3968, 0.9943], ["Pt", "2i", 0.4782, 0.2779, 0.343], ["Zn", "1a", 0, 0, 0]], "relaxed_in": "r²SCAN", "before_relaxation": {"source": "a calculated one from the Alexandria database", "space_group": "P-1", "cell": {"a": 4.62, "b": 6.977, "c": 6.994, "alpha": 94.94, "beta": 108.62, "gamma": 109.04}, "sites": [["Ni", "2i", 0.0611, 0.4676, 0.3318], ["Ni", "2i", 0.2714, 0.8631, 0.3335], ["Ni", "2i", 0.3314, 0.332, 0.6671], ["Ni", "2i", 0.3968, 0.8005, 0.0005], ["Pt", "2i", 0.1427, 0.9392, 0.6719], ["Pt", "2i", 0.1938, 0.3962, 0.9935], ["Pt", "2i", 0.4769, 0.2767, 0.3427], ["Zn", "1a", 0, 0, 0]]}}, "values": {"formation_energy_eV_per_atom": -0.139, "energy_above_hull_meV_per_atom": 43, "cohesive_energy_eV_per_atom": 4.99, "band_gap_eV": 0.0, "states_at_fermi_level_per_eV_per_atom": 0.89, "unenhanced_sommerfeld_coefficient_mJ_per_K2_per_mol_of_atoms": 2.09, "density_g_per_cm3": 14.74, "volume_Å3_per_atom": 12.81, "magnetic_order": "ferromagnetic", "kind_of_order_is_decided_in_this_method": true, "net_moment_μB_per_formula_unit": 8.12, "formation_energy_with_spin_orbit_eV_per_atom": -0.132, "band_gap_with_spin_orbit_eV": 0.0, "states_at_fermi_level_with_spin_orbit_per_eV_per_atom": 0.94, "dimensions_of_bonding": 3, "is_polar": false, "nearest_neighbours_Å": {"Ni–Pt": 2.54, "Pt–Zn": 2.59}, "neighbours": {"Ni1 and Ni3": "6 Pt at 2.54 to 2.67 Å and 6 Ni at 2.58 to 2.68 Å [cuboctahedron]", "Ni2": "6 Pt at 2.57 to 2.70 Å, 5 Ni at 2.58 to 2.64 Å and 1 Zn at 2.67 Å [cuboctahedron]", "Ni4": "6 Pt at 2.56 to 2.67 Å, 4 Ni (2 at 2.59, 1 at 2.61 and 1 at 2.66 Å) and 2 Zn at 2.61 and 2.66 Å [cuboctahedron]", "Pt1, Pt2 and Pt3": "8 Ni at 2.54 to 2.70 Å, 1 Zn at 2.59 to 2.69 Å and 3 Pt at 2.63 to 2.72 Å [cuboctahedron]", "Zn": "6 Pt (2 at 2.59, 2 at 2.60 and 2 at 2.69 Å) and 6 Ni (2 at 2.61, 2 at 2.66 and 2 at 2.67 Å) [cuboctahedron]"}, "lowest_mixture_of_other_formulas": [{"formula": "NiPt", "space_group": "P4/mmm", "share_of_atoms": 0.467, "formation_energy_eV_per_atom": -0.132, "structure_is_from": "the Materials Project"}, {"formula": "Ni3Pt", "space_group": "Pm-3m", "share_of_atoms": 0.4, "formation_energy_eV_per_atom": -0.09, "structure_is_from": "the Materials Project"}, {"formula": "PtZn", "space_group": "P4/mmm", "share_of_atoms": 0.133, "formation_energy_eV_per_atom": -0.632, "structure_is_from": "the Materials Project"}], "energy_above_that_mixture_meV_per_atom": 43}, "run_times": {"relaxation_and_ground_state": ["The learned potential PET-OMat, first guess at the structure, which DFT may not use (15 atoms): 7 s on 4 vCPUs (AMD EPYC).", "r²SCAN single point, 54 runs: from 8 s (15 atoms, 200 k-points, light settings) to 3.7 min (30 atoms, 100 k-points, spin-polarised, light settings) on 16 vCPUs, summing to 69 min.", "r²SCAN relaxation, 4 runs (spin-polarised): from 2.3 min (15 atoms, 224 k-points, 5 steps) to 4.3 min (15 atoms, 528 k-points, 4 steps) on 16 vCPUs (Intel Xeon), summing to 14 min.", "r²SCAN single point with band energies, 2 runs (15 atoms, 528 k-points, bands at 325 k-points, spin-polarised): 3.2 to 3.4 min each on 16 vCPUs (Intel Xeon).", "r²SCAN single point with density of states (15 atoms, 108 k-points, 864-point k-mesh for the density of states, spin-polarised): 57 s on 16 vCPUs (Intel Xeon).", "r²SCAN+SOC single point with density of states (15 atoms, 108 k-points, 864-point k-mesh for the density of states): 8.5 min on 16 vCPUs (Intel Xeon).", "Together these used 26 vCPU-hours."]}}